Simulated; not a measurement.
{"film": "amorphous In–Ga oxide (In:Ga = 3:1)", "defect": "one added H", "method": "Plane-wave PAW DFT in VASP 6.6.1, with the potentials In_d, Ga_d_GW, Zn, O and H, at 450 eV, in a periodic amorphous cell of about 72 metal atoms, made self-consistent at the one k-point (¼, ¼, ¼). Each run begins with a rough one in PBEsol, which in a charged cell gives a BRMIX warning, as it starts from neutral atoms. Every run is a single point at a structure that r²SCAN relaxed in our DFT code, in a cell that a learned potential had quenched. A defect's structure is a minimum from a search about one site. It needn't be the lowest there, nor its charge the stable one. The cell has one defect for about 100 O, and a uniform background cancels any charge. Its O are matched to the perfect film's by the least movement, which also names any vacant site, and a distance from the defect is from the nearest of that site and its H. r²SCAN and LAK are meta-GGAs, and HSE06 is a screened hybrid. A shift is a core electron's binding energy, as XPS sees it, less its element's mean in the perfect cell. An initial-state shift has no hole, and is that of the depth of r²SCAN's 1s level, for the metals too. A shift with the hole comes from the cost in total energy of taking an electron from one atom's O 1s, In 3d, Ga 2p or Zn 2p shell and out of the cell, while the valence electrons relax, without spin, and the atoms and the other core electrons are held. That cost less the 1s level's depth is set against its mean over eight O, or two atoms of that metal, drawn at random from the perfect cell, and the difference is added to the initial-state shift. A defect's cell is aligned with the perfect one on the levels of the half of the atoms that lie furthest from the defect. The atoms described are any hydroxyl's O, the nearest metal to any H on metal and, where electrons are trapped, the nearby metal or pair of metals whose spheres gain most s electrons in r²SCAN. Beside an H, those must also match the metals that hold the electrons in our DFT code. If that leaves no O or no metal, the most changed one is added, which is that within 4 Å whose 1s level the defect moves most, up or down. In, Ga and Zn count as bonded to O within 2.65, 2.35 and 2.5 Å, and to H within 2.45, 2.2 and 2.25, and H to O within 1.3.", "film's_making": "The film is modelled by 8 cubic, periodic and stoichiometric cells of 180 atoms, with no surface and no hydrogen of their own. A learned potential cooled each from a melt, at 10 K/ps from 1,900 to 700 K, at no pressure. r²SCAN relaxed the cells to zero pressure, though a cube keeps a shear stress of about 1 GPa, and aged them: it put a vacancy (neutral, and +2) or a proton at each O, or a hydride beside each metal atom, relaxed, undid that and relaxed again, and kept any form that was over 0.04 eV lower with no O–O or metal–metal bond. A wider search can still find lower ones. A sputtered or ALD film isn't made so, and its structure may differ.", "known_errors": "An initial-state shift can have the wrong sign beside a defect: in our first 450 or so defects, r²SCAN's hole added 0.4 to 1.0 eV at a hydroxyl, and took 0.3 to 1.0 eV from a metal with trapped electrons, 0.2 ± 0.1 from a hydride's metal and 0.1 ± 0.2 from an O beside a vacancy. Beside a charged defect that was alone, with no free carriers, the shifts would be roughly 0.2 eV higher for each positive charge and lower for each negative one, which can be 100% of them, and that isn't added. The few drawn atoms leave the zero of the shifts with a hole unsure by about 0.04 eV, or 8% of a shift of 0.5 eV. In five defects' cells, a cutoff of 600 eV or four k-points moved r²SCAN's shifts by at most 0.01 eV, or 2% of their mean size. Between gases, such shifts were within about 5% of those of PySCF with all electrons, though each metal had only two or three gases. No larger cell was tried, and no second code has repeated a film.", "lab_check": "Against hydroxyls' measured O 1s shifts in eight crystalline hydroxides and oxyhydroxides, r²SCAN's were 14% (0.16 eV) off on average, mostly too small, which passes our bar of 25%. LAK's and HSE06's were 12% off. In amorphous InGaZnO₄, ZnGa₂O₄ and ZnAl₂O₄, seven separations of O 1s from a metal's line, less the same in that metal's own oxide, were 92% (0.23 eV) off in r²SCAN, which misses that bar, though the sources themselves scatter by 0.1 to 0.3 eV. The shifts of metal–metal bonds in GaSe and InSe had the right sign and were 33% too small, but are too few for a test. No shift at a vacancy or a hydride was checked.", "series": "XPS shifts: added H atoms in amorphous In–Ga oxide (In:Ga = 3:1)", "cell": {"name": "cell 1, site 87", "atoms_with_no_defect": "In54 Ga18 O108", "side_Å": 13.27, "film's_density_g/cm³": 6.51}, "charge": "−1", "hydrogen_is": "a hydroxyl", "atoms_within_4_Å_of_the_defect_or_described_below,_by_their_numbers_in_this_cell,_xyz_in_Å": "H 180: 0.00 0.00 0.00; O 86: 0.62 0.39 -0.64; O 85: -0.27 0.08 2.15; O 87: -1.98 -1.40 0.06; Ga 54: -0.04 0.39 -2.43; In 14: 2.05 1.54 0.37; O 138: 0.92 -2.59 0.80; In 1: -0.86 -1.94 1.96; O 175: -1.84 0.74 -2.14; Ga 68: -2.94 -0.01 -0.66; In 38: -1.34 1.94 1.95; O 72: 0.52 2.74 1.29; O 140: -2.66 1.58 0.31; O 94: 2.60 0.18 1.97; In 49: -0.21 -2.20 -2.50; In 51: 2.83 -1.89 0.37; O 151: 3.63 -0.13 -0.35; In 5: 1.25 0.77 3.49; O 76: 0.62 1.94 -3.28; O 99: 2.90 2.31 -1.42", "about_this_form": ["The perfect film here is a lower form of the cell, to which the search for this defect led, though the drawn atoms are the first form's.", "Its H is bonded as at charge +1, and metals nearby trap the two further electrons. Except in Ga-rich films with no In, such forms nearly always lie over their site's form at +1 in HSE06, even with the Fermi level at the conduction edge."], "atoms": [{"line": "O 1s of atom 86", "is": "a hydroxyl's O", "neighbours_(and_how_many_O_each_metal_has)": "Ga at 1.90 Å (3 O), In at 2.09 Å (6 O); H at 0.972 Å", "from_the_defect_Å": 0.97, "in_the_perfect_film": "Ga at 1.84 Å (4 O), In at 2.17 Å (5 O), In at 2.37 Å (6 O)", "moved_from_there_Å": 0.94, "initial-state_shift_in_r²SCAN_eV": 0.74, "of_which_the_change_from_the_perfect_film_eV": 0.93, "shift_with_the_hole_eV": {"r²SCAN": 1.56, "LAK": 1.68, "HSE06": 1.54}}, {"line": "In 3d of atom 49", "is": "a metal with a share of the trapped electrons", "neighbours": "O at 2.11, 2.12 and 2.13 Å; nearest metal Ga at 2.59 Å", "from_the_defect_Å": 3.33, "in_the_perfect_film": "O at 2.06, 2.07, 2.14 and 2.16 Å; nearest metal Ga at 3.07 Å", "moved_from_there_Å": 0.34, "s_electrons_gained_in_r²SCAN": 0.17, "initial-state_shift_in_r²SCAN_eV": 0.14, "of_which_the_change_from_the_perfect_film_eV": -0.4, "shift_with_the_hole_eV": {"r²SCAN": -0.29, "LAK": -0.33, "HSE06": -0.34}}, {"line": "Ga 2p of atom 54", "is": "a metal with a share of the trapped electrons", "neighbours": "O at 1.86, 1.89 and 1.90 Å; nearest metal In at 2.59 Å", "from_the_defect_Å": 2.46, "in_the_perfect_film": "O at 1.82, 1.84, 1.84 and 1.92 Å; nearest metal In at 3.07 Å", "moved_from_there_Å": 0.98, "s_electrons_gained_in_r²SCAN": 0.07, "initial-state_shift_in_r²SCAN_eV": 0.23, "of_which_the_change_from_the_perfect_film_eV": 0.28, "shift_with_the_hole_eV": {"r²SCAN": -0.16, "LAK": -0.23, "HSE06": -0.16}}], "other_atoms_within_4_Å": {"columns": "the atom (and its neighbours), its distance from the defect in Å, its initial-state shift in r²SCAN, and the change in that from the perfect film, in eV", "rows": ["O 85 (In3) 2.16 -0.28 0.17", "O 87 (In2Ga) 2.42 -0.19 -0.40", "In 14 (6 O, was 5 O) 2.59 -0.30 -0.14", "O 138 (In3, was In4) 2.87 0.05 0.13", "In 1 (6 O) 2.89 0.15 0.06", "O 175 (InGa2, was In2Ga) 2.92 -0.27 -0.56", "Ga 68 (5 O, was 4 O) 3.01 -0.12 -0.06", "In 38 (5 O) 3.06 0.05 0.07", "O 72 (In3) 3.08 -0.06 -0.07", "O 140 (In2Ga) 3.11 -0.30 -0.19", "O 94 (In4) 3.26 -0.12 -0.05", "In 51 (5 O, was 6 O) 3.42 0.38 0.30", "O 151 (In4, was In3) 3.65 0.00 0.49", "In 5 (5 O) 3.79 0.02 0.07", "O 76 (In3Ga, was In2Ga) 3.86 0.40 0.45", "O 99 (In4) 3.97 -0.15 0.04"]}, "initial-state_shifts_in_r²SCAN_of_the_cell's_107_O_other_than_a_hydroxyl's": {"mean_change_from_the_perfect_film_of_the_10_within_4_Å_eV": 0.0, "greatest_eV": {"here": 0.92, "at_the_same_sites_in_the_perfect_film": 0.96}, "number_over_+0.8_eV": {"here": 1, "at_the_same_sites_in_the_perfect_film": 2}}, "rough_addition_to_the_shifts_beside_the_defect_if_it_were_alone,_with_no_background_or_free_carriers,_as_a_point_charge_in_the_film's_calculated_static_permittivity_eV": -0.17, "mean_seconds_for_one_hole_on_16_vCPUs,_with_the_last_two_starting_from_r²SCAN's_orbitals": {"the start in PBEsol": 275, "r²SCAN": 425, "LAK": 703, "HSE06": 2565}, "run_times": ["r²SCAN ground state, with core levels and field gradients, in VASP, 2 runs (180 to 181 atoms): 663 to 748 s each on 16 vCPUs (Intel Xeon).", "single points with a core hole in r²SCAN, then LAK, then HSE06, in VASP, 3 runs (181 atoms): 3,781 to 4,205 s each on 16 vCPUs (AMD EPYC, Intel Xeon).", "LAK ground state, with core levels and field gradients, in VASP (181 atoms): 1,087 s on 16 vCPUs (AMD EPYC).", "HSE06 ground state, with core levels and field gradients, in VASP (181 atoms): 3,634 s on 16 vCPUs (Intel Xeon)."]}